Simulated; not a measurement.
{"formula": "BaUHfS6", "space_group": "P-31c", "property": "electric field gradients and quadrupole couplings", "method": {"name": "r²SCAN+rVV10", "program": "dft", "known_error": "In our tests on 74 crystals, 83 quadrupole couplings of various elements lay typically 10% from the measured ones, and within 25% four times in five, though small ones can be far off."}, "notes": ["The gradients are for atoms at rest. Vzz is the tensor's principal value of largest size. A coupling is the size of eQVzz/h, for the isotope's tabulated quadrupole moment Q (Stone, IAEA, INDC(NDS)-0833, 2021). The gradients are calculated with harder PAW data than usual, which can change the gradients at elements other than U by about a tenth.", "Spin–orbit coupling is left out, which can move the gradients at and beside U and Hf. In our tests it moved some heavy elements' by next to nothing, and Bi's in Bi₂Se₃ by over half.", "The remaining notes are on the crystal's structure and ground state.", "The gap in r²SCAN+rVV10 is typically 20 to 30% too narrow, by our tests.", "With spin–orbit coupling a gap in r²SCAN+rVV10 is usually too narrow, so it needn't be nearer the real one than the gap without."], "structure": {"cell": {"a": 6.631, "c": 13.194}, "sites": [["Ba", "2b", 0, 0, 0], ["U", "2c", "1/3", "2/3", 0.25], ["Hf", "2d", "2/3", "1/3", 0.25], ["S", "12i", 0.002, 0.3878, 0.6373]], "relaxed_in": "r²SCAN+rVV10", "starting_structure": "a calculated one from the Alexandria database"}, "values": {"sites": {"Ba": {"Vzz_1e21_V_per_m2": -1.17, "asymmetry": 0.0, "isotope": "137Ba", "quadrupole_coupling_size_MHz": 6.67, "highest_NQR_line_MHz": 3.34}, "U": {"Vzz_1e21_V_per_m2": -9.01, "asymmetry": 0.0, "Vzz_axis": "along c"}, "Hf": {"Vzz_1e21_V_per_m2": -9.26, "asymmetry": 0.0, "isotope": "177Hf", "quadrupole_coupling_size_MHz": 755, "highest_NQR_line_MHz": 162}, "S": {"Vzz_1e21_V_per_m2": 1.53, "asymmetry": 0.56, "isotope": "33S", "quadrupole_coupling_size_MHz": 2.57, "highest_NQR_line_MHz": 1.35}}}, "ground_state": {"method": "r²SCAN+rVV10", "program": "dft", "energy_above_hull_meV_per_atom": 96, "magnetic_order": "none"}, "run_times": {"this_property": ["r²SCAN+rVV10 single point with electric field gradients (18 atoms, 108 k-points, 800 eV cutoff): 55 s on 16 vCPUs (Intel Xeon)."]}}